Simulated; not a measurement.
{"material": "amorphous Y₂O₃ on GaSb", "family": "amorphous insulators on silicon, germanium and other cubic channels", "design": {"channel": "GaSb", "host": "Y", "guest": "Y", "share": 0.4, "nitrogen": 0}, "what": "one periodic stack of amorphous Y₂O₃ and GaSb(001), with two interfaces", "formula": "Ga48Y60O102Sb40", "method": "A stack is periodic, with two abrupt interfaces on GaSb(001), and has no native oxide, interlayer, hydrogen or fixed charge. Both of the channel's faces end in Ga. The insulator has just enough extra anions to take the electrons of the faces' cut bonds. The insulator was melted and quenched between the faces by the learned potential PET-MAD, with every mass set to 25 u, under restraints that keep the channel whole, its back bonds free of anions, the anions apart and the film unpolarised. Then r²SCAN relaxed it for up to about eight steps at one k-point, with the channel's inner planes held, and lined up the two sides by the potentials at their atoms. The insulator's edges are medians over 6 cells of the glass alone, which PET-MAD quenched and r²SCAN relaxed. They are from PBE0 with 1/ε∞ of exact exchange, in one snapshot of PET-MAD's zero-point and 300 K vibrations. The channel's edges are HSE06's at r²SCAN's lattice, with the valence edge raised as spin–orbit coupling raises r²SCAN's. The code is our DFT code, but for the channel's lattice and spin–orbit shift and the glass's ε∞, which are VASP's.", "check_against_measurements": {"summary": "This method failed its check, against internal photoemission from one group on 12 channels and photoemission from seven groups on silicon. Between channels, a change in the insulator's conduction edge over the channel's valence edge was 0.68 eV off (root mean square), where 0.5 was allowed and predicting no change gives 0.70. A change of insulator was 0.69 eV off for electrons, against 0.64, and 0.87 for holes, against 0.92. Without silica, both were about twice as far off as predicting no change. Against internal photoemission, the conduction edges of insulators other than silica lay 0.5 eV too low on silicon, on average, and 0.5 eV too high on germanium. Barriers for holes were 0.7 eV too high on average, and Al₂O₃'s and HfO₂'s on silicon 0.9 to 2.3 eV too high. Nine of the alloy channels weren't compared, SiGe among them. The channel's gap, which the barrier for electrons subtracts, is unchecked, as are the density, the permittivity and the bonds.", "properties": {}}, "caveats": ["The potential feels no long-range field, and it sets where the ions near the interface end up, and so the interface's dipole. Melting eight pairs again in r²SCAN moved their mean barriers by up to 0.7 eV, and the standard errors leave that out.", "A stack has a gap if r²SCAN gives it over 0.3 eV at its one k-point. The others are averaged in, and the mean is unsound if they are the majority.", "By our own rule, a cell is partly crystallised if its cations' strongest Bragg peak is over half a perfect crystal's. Glassy ones have 0.15 to 0.4 of it, and some lie between.", "The hybrid's gaps of these glasses can miss those of real films by about 2 eV either way. Silica's is 9.9 eV against a measured 8.9 (Afanas'ev and Stesmans, 2000)."], "this_stack": {"electron_barrier_ev": 1.969, "hole_barrier_ev": 2.978, "r2scan_gap_at_one_k_point_ev": 1.089}, "mean_of_all_stacks": {"electron_barrier_ev": 1.888, "hole_barrier_ev": 3.059, "percent_with_a_gap": 90.0}, "partly_crystallised": false, "strongest_bragg_peak_of_the_cations": 0.285, "mean_atom_of_the_channel_faces": {"bonds_to_insulator_anions": 2.062, "bonds_to_insulator_cations": 0.062, "bonds_along_the_face": 0.0, "share_with_under_four_bonds": 0.0}, "largest_force_left_ev_angstrom": 0.112, "quench_ps": 13.8, "structure_from_learned_potential": {"lattice_angstrom": [[12.272, 0.0, 0.0], [0.0, 12.272, 0.0], [0.0, 0.0, 34.131]], "sites_fractional": [["Ga", 0.989, 0.975, 0.4475], ["Ga", 0.2746, 0.2804, 0.4481], ["Ga", 0.0053, 0.5381, 0.45], ["Ga", 0.2159, 0.7448, 0.4578], ["Ga", 0.495, 0.0486, 0.4482], ["Ga", 0.6925, 0.2524, 0.4571], ["Ga", 0.4866, 0.4858, 0.4499], ["Ga", 0.7525, 0.8199, 0.463], ["Sb", 0.117, 0.3834, 0.4102], ["Sb", 0.3649, 0.1399, 0.3984], ["Sb", 0.126, 0.8713, 0.4024], ["Sb", 0.3673, 0.6343, 0.4121], ["Sb", 0.6224, 0.3832, 0.4015], ["Sb", 0.8586, 0.1278, 0.4127], ["Sb", 0.6162, 0.8918, 0.4087], ["Sb", 0.8645, 0.6469, 0.4056], ["Ga", 0.9945, 0.248, 0.3641], ["Ga", 0.2495, 0.9994, 0.3578], ["Ga", 0.9962, 0.7459, 0.3581], ["Ga", 0.2495, 0.5037, 0.3629], ["Ga", 0.5038, 0.255, 0.3571], ["Ga", 0.7499, 0.0025, 0.3615], ["Ga", 0.4984, 0.7508, 0.3633], ["Ga", 0.7597, 0.5074, 0.36], ["Sb", 0.125, 0.125, 0.3146], ["Sb", 0.375, 0.375, 0.3146], ["Sb", 0.125, 0.625, 0.3146], ["Sb", 0.375, 0.875, 0.3146], ["Sb", 0.625, 0.125, 0.3146], ["Sb", 0.875, 0.375, 0.3146], ["Sb", 0.625, 0.625, 0.3146], ["Sb", 0.875, 0.875, 0.3146], ["Ga", 0.0, 0.0, 0.2697], ["Ga", 0.25, 0.25, 0.2697], ["Ga", 0.0, 0.5, 0.2697], ["Ga", 0.25, 0.75, 0.2697], ["Ga", 0.5, 0.0, 0.2697], ["Ga", 0.75, 0.25, 0.2697], ["Ga", 0.5, 0.5, 0.2697], ["Ga", 0.75, 0.75, 0.2697], ["Sb", 0.125, 0.375, 0.2247], ["Sb", 0.375, 0.125, 0.2247], ["Sb", 0.125, 0.875, 0.2247], ["Sb", 0.375, 0.625, 0.2247], ["Sb", 0.625, 0.375, 0.2247], ["Sb", 0.875, 0.125, 0.2247], ["Sb", 0.625, 0.875, 0.2247], ["Sb", 0.875, 0.625, 0.2247], ["Ga", 0.0, 0.25, 0.1798], ["Ga", 0.25, 0.0, 0.1798], ["Ga", 0.0, 0.75, 0.1798], ["Ga", 0.25, 0.5, 0.1798], ["Ga", 0.5, 0.25, 0.1798], ["Ga", 0.75, 0.0, 0.1798], ["Ga", 0.5, 0.75, 0.1798], ["Ga", 0.75, 0.5, 0.1798], ["Sb", 0.125, 0.125, 0.1348], ["Sb", 0.375, 0.375, 0.1348], ["Sb", 0.125, 0.625, 0.1348], ["Sb", 0.375, 0.875, 0.1348], ["Sb", 0.625, 0.125, 0.1348], ["Sb", 0.875, 0.375, 0.1348], ["Sb", 0.625, 0.625, 0.1348], ["Sb", 0.875, 0.875, 0.1348], ["Ga", 0.0001, 0.9982, 0.0882], ["Ga", 0.2577, 0.2448, 0.0908], ["Ga", 0.0013, 0.4944, 0.0894], ["Ga", 0.25, 0.7522, 0.0895], ["Ga", 0.5017, 0.9958, 0.0904], ["Ga", 0.754, 0.2516, 0.0871], ["Ga", 0.5025, 0.4954, 0.0885], ["Ga", 0.763, 0.7398, 0.0913], ["Sb", 0.143, 0.3787, 0.0466], ["Sb", 0.3748, 0.1158, 0.0443], ["Sb", 0.1195, 0.8654, 0.0419], ["Sb", 0.3901, 0.6397, 0.046], ["Sb", 0.6229, 0.3704, 0.04], ["Sb", 0.8932, 0.1358, 0.0412], ["Sb", 0.6474, 0.8775, 0.0509], ["Sb", 0.8733, 0.6108, 0.0416], ["Ga", 0.0556, 0.235, 0.9979], ["Ga", 0.2237, 0.016, 0.9999], ["Ga", 0.0291, 0.7015, 0.9979], ["Ga", 0.2592, 0.5234, 0.0039], ["Ga", 0.5305, 0.2029, 0.0001], ["Ga", 0.7516, 0.0125, 0.0043], ["Ga", 0.5466, 0.7461, 0.0052], ["Ga", 0.7127, 0.5246, 0.9937], ["O", 0.1351, 0.7956, 0.6251], ["O", 0.488, 0.2084, 0.9495], ["O", 0.572, 0.5846, 0.7971], ["Y", 0.5343, 0.8762, 0.6376], ["O", 0.4208, 0.0041, 0.4926], ["Y", 0.8523, 0.016, 0.5174], ["O", 0.0827, 0.626, 0.6981], ["Y", 0.447, 0.3162, 0.726], ["O", 0.1295, 0.1188, 0.9742], ["Y", 0.6232, 0.9616, 0.8302], ["Y", 0.0606, 0.1046, 0.598], ["O", 0.6083, 0.2023, 0.7251], ["O", 0.4617, 0.1503, 0.5654], ["Y", 0.568, 0.0279, 0.5323], ["O", 0.3243, 0.6492, 0.5578], ["Y", 0.2026, 0.4734, 0.7203], ["O", 0.0188, 0.1686, 0.8759], ["O", 0.8865, 0.2514, 0.7962], ["O", 0.037, 0.0357, 0.4945], ["O", 0.5794, 0.8999, 0.5757], ["O", 0.9288, 0.5372, 0.4973], ["O", 0.8232, 0.1405, 0.7008], ["O", 0.5922, 0.7122, 0.642], ["Y", 0.2643, 0.3841, 0.6099], ["O", 0.0597, 0.1402, 0.7168], ["O", 0.7476, 0.2359, 0.9125], ["O", 0.725, 0.1073, 0.5497], ["O", 0.9504, 0.9993, 0.635], ["O", 0.8541, 0.927, 0.5696], ["Y", 0.7396, 0.522, 0.514], ["Y", 0.8685, 0.8789, 0.9097], ["O", 0.2692, 0.3038, 0.7215], ["O", 0.0959, 0.6995, 0.5559], ["Y", 0.4299, 0.2828, 0.5185], ["O", 0.0266, 0.4236, 0.734], ["Y", 0.1493, 0.7425, 0.7431], ["Y", 0.1578, 0.0502, 0.9104], ["O", 0.2299, 0.837, 0.5004], ["O", 0.2713, 0.1768, 0.8889], ["O", 0.5798, 0.646, 0.7202], ["O", 0.8162, 0.6573, 0.7275], ["O", 0.5651, 0.3558, 0.5576], ["Y", 0.1526, 0.7423, 0.9158], ["Y", 0.1587, 0.0432, 0.7601], ["O", 0.1869, 0.0494, 0.639], ["Y", 0.2104, 0.1857, 0.6798], ["O", 0.2299, 0.5944, 0.7692], ["O", 0.0731, 0.5843, 0.8975], ["O", 0.9748, 0.7388, 0.9486], ["O", 0.025, 0.7554, 0.7906], ["O", 0.7204, 0.8257, 0.8097], ["O", 0.2847, 0.9432, 0.8701], ["Y", 0.4254, 0.6365, 0.7578], ["Y", 0.3321, 0.0694, 0.5998], ["O", 0.8177, 0.4409, 0.5744], ["Y", 0.4978, 0.4566, 0.8319], ["Y", 0.1428, 0.4561, 0.9322], ["O", 0.9006, 0.351, 0.6705], ["Y", 0.1165, 0.6109, 0.6329], ["Y", 0.2282, 0.8959, 0.6701], ["Y", 0.1829, 0.5516, 0.8341], ["O", 0.0048, 0.0008, 0.7982], ["O", 0.8647, 0.7055, 0.5681], ["O", 0.1181, 0.6324, 0.4754], ["Y", 0.6722, 0.6803, 0.8418], ["O", 0.7728, 0.3815, 0.7439], ["O", 0.1834, 0.726, 0.8534], ["O", 0.8797, 0.4278, 0.8808], ["O", 0.2029, 0.0159, 0.5599], ["Y", 0.8575, 0.7716, 0.7745], ["O", 0.0887, 0.9003, 0.7135], ["Y", 0.8854, 0.4291, 0.8152], ["Y", 0.8787, 0.0921, 0.8252], ["O", 0.7761, 0.4887, 0.9469], ["Y", 0.5036, 0.6652, 0.9219], ["Y", 0.1938, 0.5494, 0.5342], ["O", 0.8089, 0.8981, 0.7263], ["O", 0.7013, 0.9177, 0.504], ["O", 0.519, 0.0292, 0.8843], ["Y", 0.5148, 0.2914, 0.6157], ["Y", 0.7202, 0.3124, 0.6813], ["O", 0.9527, 0.5469, 0.634], ["Y", 0.6564, 0.0901, 0.9225], ["O", 0.3117, 0.7828, 0.7138], ["O", 0.0665, 0.4165, 0.8223], ["O", 0.3932, 0.369, 0.4622], ["Y", 0.6766, 0.0351, 0.7184], ["O", 0.9005, 0.8682, 0.4749], ["Y", 0.7047, 0.7659, 0.6921], ["Y", 0.9408, 0.2704, 0.7299], ["O", 0.5476, 0.3605, 0.6745], ["O", 0.4063, 0.4934, 0.7183], ["O", 0.3025, 0.4396, 0.9606], ["Y", 0.6761, 0.2594, 0.783], ["Y", 0.4073, 0.915, 0.7478], ["O", 0.364, 0.5802, 0.8335], ["Y", 0.3609, 0.7629, 0.8428], ["Y", 0.9474, 0.8194, 0.6103], ["Y", 0.7062, 0.7877, 0.5531], ["O", 0.8064, 0.724, 0.888], ["O", 0.5501, 0.9043, 0.7077], ["O", 0.0315, 0.3259, 0.9541], ["O", 0.2621, 0.9558, 0.952], ["Y", 0.1473, 0.2688, 0.844], ["O", 0.2275, 0.1501, 0.8068], ["O", 0.5979, 0.5587, 0.8835], ["O", 0.7753, 0.004, 0.8728], ["O", 0.5086, 0.8167, 0.9601], ["O", 0.6049, 0.6244, 0.979], ["O", 0.2225, 0.489, 0.6569], ["O", 0.2892, 0.0372, 0.7138], ["Y", 0.5281, 0.5426, 0.6687], ["O", 0.1469, 0.6091, 0.9772], ["O", 0.3361, 0.7354, 0.9133], ["O", 0.5046, 0.3527, 0.884], ["O", 0.8301, 0.7471, 0.6466], ["O", 0.5084, 0.3355, 0.785], ["O", 0.1212, 0.4723, 0.5842], ["O", 0.3288, 0.4146, 0.5462], ["O", 0.4443, 0.787, 0.789], ["Y", 0.9578, 0.7064, 0.5133], ["O", 0.6996, 0.3847, 0.8309], ["Y", 0.1024, 0.8715, 0.8292], ["O", 0.6383, 0.1019, 0.9886], ["Y", 0.4789, 0.5348, 0.558], ["O", 0.6501, 0.6115, 0.5641], ["Y", 0.7829, 0.07, 0.6138], ["O", 0.5544, 0.5183, 0.496], ["O", 0.5797, 0.1593, 0.4768], ["Y", 0.8936, 0.5937, 0.9134], ["O", 0.7455, 0.336, 0.4972], ["O", 0.6869, 0.2318, 0.6222], ["Y", 0.9691, 0.3722, 0.6101], ["O", 0.7828, 0.9706, 0.9538], ["O", 0.7172, 0.0827, 0.794], ["O", 0.3599, 0.9033, 0.6199], ["O", 0.2731, 0.201, 0.4944], ["O", 0.9107, 0.2029, 0.585], ["O", 0.4429, 0.4652, 0.6157], ["O", 0.2278, 0.4012, 0.8801], ["Y", 0.2381, 0.805, 0.5665], ["Y", 0.7788, 0.5883, 0.6139], ["O", 0.8075, 0.5971, 0.8045], ["O", 0.684, 0.976, 0.653], ["O", 0.7169, 0.5073, 0.6686], ["Y", 0.6953, 0.5453, 0.7539], ["Y", 0.9232, 0.5293, 0.6972], ["Y", 0.915, 0.2768, 0.9104], ["Y", 0.9434, 0.9984, 0.6991], ["Y", 0.2279, 0.0245, 0.4978], ["Y", 0.412, 0.9094, 0.9196], ["O", 0.3499, 0.2267, 0.6344], ["O", 0.527, 0.7853, 0.8736], ["O", 0.4778, 0.0191, 0.797], ["O", 0.1194, 0.2602, 0.6229], ["Y", 0.3718, 0.3069, 0.9184], ["O", 0.7602, 0.7016, 0.497], ["Y", 0.3649, 0.0793, 0.84], ["O", 0.0493, 0.9038, 0.8939], ["Y", 0.7392, 0.2859, 0.5596], ["Y", 0.6804, 0.3987, 0.8945], ["O", 0.231, 0.8941, 0.7864]]}, "structure_after_r2scan": {"lattice_angstrom": [[12.272, 0.0, 0.0], [0.0, 12.272, 0.0], [0.0, 0.0, 34.131]], "sites_fractional": [["Ga", 0.9865, 0.9741, 0.447], ["Ga", 0.274, 0.2799, 0.4472], ["Ga", 0.0037, 0.5401, 0.4494], ["Ga", 0.2124, 0.7453, 0.4574], ["Ga", 0.4921, 0.0492, 0.4479], ["Ga", 0.692, 0.2498, 0.4567], ["Ga", 0.4848, 0.4847, 0.4491], ["Ga", 0.7519, 0.8169, 0.4625], ["Sb", 0.1157, 0.3847, 0.4105], ["Sb", 0.3643, 0.1406, 0.3974], ["Sb", 0.1234, 0.8713, 0.4019], ["Sb", 0.3654, 0.6342, 0.4124], ["Sb", 0.6219, 0.3826, 0.4014], ["Sb", 0.8565, 0.1262, 0.4128], ["Sb", 0.6148, 0.8926, 0.4091], ["Sb", 0.8624, 0.6472, 0.4048], ["Ga", 0.9936, 0.2478, 0.3645], ["Ga", 0.2489, 0.9987, 0.3578], ["Ga", 0.9953, 0.7454, 0.3576], ["Ga", 0.249, 0.5037, 0.3632], ["Ga", 0.5043, 0.2553, 0.3567], ["Ga", 0.7484, 0.0015, 0.3614], ["Ga", 0.498, 0.7514, 0.3637], ["Ga", 0.7583, 0.506, 0.3597], ["Sb", 0.125, 0.125, 0.3146], ["Sb", 0.375, 0.375, 0.3146], ["Sb", 0.125, 0.625, 0.3146], ["Sb", 0.375, 0.875, 0.3146], ["Sb", 0.625, 0.125, 0.3146], ["Sb", 0.875, 0.375, 0.3146], ["Sb", 0.625, 0.625, 0.3146], ["Sb", 0.875, 0.875, 0.3146], ["Ga", 0.0, 0.0, 0.2697], ["Ga", 0.25, 0.25, 0.2697], ["Ga", 0.0, 0.5, 0.2697], ["Ga", 0.25, 0.75, 0.2697], ["Ga", 0.5, 0.0, 0.2697], ["Ga", 0.75, 0.25, 0.2697], ["Ga", 0.5, 0.5, 0.2697], ["Ga", 0.75, 0.75, 0.2697], ["Sb", 0.125, 0.375, 0.2247], ["Sb", 0.375, 0.125, 0.2247], ["Sb", 0.125, 0.875, 0.2247], ["Sb", 0.375, 0.625, 0.2247], ["Sb", 0.625, 0.375, 0.2247], ["Sb", 0.875, 0.125, 0.2247], ["Sb", 0.625, 0.875, 0.2247], ["Sb", 0.875, 0.625, 0.2247], ["Ga", 0.0, 0.25, 0.1798], ["Ga", 0.25, 0.0, 0.1798], ["Ga", 0.0, 0.75, 0.1798], ["Ga", 0.25, 0.5, 0.1798], ["Ga", 0.5, 0.25, 0.1798], ["Ga", 0.75, 0.0, 0.1798], ["Ga", 0.5, 0.75, 0.1798], ["Ga", 0.75, 0.5, 0.1798], ["Sb", 0.125, 0.125, 0.1348], ["Sb", 0.375, 0.375, 0.1348], ["Sb", 0.125, 0.625, 0.1348], ["Sb", 0.375, 0.875, 0.1348], ["Sb", 0.625, 0.125, 0.1348], ["Sb", 0.875, 0.375, 0.1348], ["Sb", 0.625, 0.625, 0.1348], ["Sb", 0.875, 0.875, 0.1348], ["Ga", 0.0003, 0.998, 0.0882], ["Ga", 0.2586, 0.2442, 0.0906], ["Ga", 0.0011, 0.4932, 0.089], ["Ga", 0.2499, 0.7525, 0.0894], ["Ga", 0.5014, 0.9953, 0.0903], ["Ga", 0.754, 0.2527, 0.0868], ["Ga", 0.5025, 0.495, 0.0883], ["Ga", 0.7631, 0.74, 0.091], ["Sb", 0.1443, 0.3786, 0.0463], ["Sb", 0.3735, 0.1136, 0.0435], ["Sb", 0.1179, 0.8639, 0.0414], ["Sb", 0.3899, 0.6396, 0.0458], ["Sb", 0.6209, 0.369, 0.0394], ["Sb", 0.8942, 0.1369, 0.0411], ["Sb", 0.6471, 0.8775, 0.0504], ["Sb", 0.872, 0.6091, 0.041], ["Ga", 0.0573, 0.2361, 0.9975], ["Ga", 0.2213, 0.0138, 0.9994], ["Ga", 0.028, 0.7001, 0.9974], ["Ga", 0.2595, 0.5237, 0.0033], ["Ga", 0.5294, 0.2002, 0.9995], ["Ga", 0.7522, 0.0131, 0.0041], ["Ga", 0.5453, 0.7462, 0.0048], ["Ga", 0.7109, 0.5237, 0.9934], ["O", 0.1323, 0.7955, 0.6242], ["O", 0.4872, 0.2053, 0.9488], ["O", 0.572, 0.5846, 0.7976], ["Y", 0.5331, 0.8769, 0.6382], ["O", 0.4192, 0.0018, 0.4921], ["Y", 0.8501, 0.0146, 0.5166], ["O", 0.0815, 0.6269, 0.6969], ["Y", 0.4464, 0.3168, 0.725], ["O", 0.1295, 0.1186, 0.9738], ["Y", 0.621, 0.959, 0.8302], ["Y", 0.0583, 0.1029, 0.5981], ["O", 0.6068, 0.2019, 0.7248], ["O", 0.4596, 0.15, 0.5645], ["Y", 0.5665, 0.0272, 0.5319], ["O", 0.3224, 0.6483, 0.5572], ["Y", 0.201, 0.4739, 0.7194], ["O", 0.0173, 0.1684, 0.8759], ["O", 0.8834, 0.25, 0.7962], ["O", 0.035, 0.034, 0.494], ["O", 0.5816, 0.9025, 0.5764], ["O", 0.9261, 0.5365, 0.4963], ["O", 0.8215, 0.1404, 0.7021], ["O", 0.591, 0.713, 0.6419], ["Y", 0.2632, 0.3834, 0.6092], ["O", 0.0578, 0.14, 0.7166], ["O", 0.7458, 0.2334, 0.9116], ["O", 0.7238, 0.1065, 0.5485], ["O", 0.9467, 0.9989, 0.6354], ["O", 0.8538, 0.9276, 0.5693], ["Y", 0.7371, 0.5191, 0.5139], ["Y", 0.8673, 0.8767, 0.9101], ["O", 0.2687, 0.3047, 0.7203], ["O", 0.0959, 0.6958, 0.5554], ["Y", 0.4309, 0.2828, 0.5175], ["O", 0.0263, 0.4236, 0.7326], ["Y", 0.148, 0.742, 0.7426], ["Y", 0.1564, 0.0485, 0.9101], ["O", 0.2273, 0.8364, 0.5002], ["O", 0.27, 0.1755, 0.8885], ["O", 0.5802, 0.6429, 0.7203], ["O", 0.815, 0.6548, 0.7278], ["O", 0.5649, 0.3555, 0.5571], ["Y", 0.1511, 0.7416, 0.9156], ["Y", 0.1563, 0.042, 0.7598], ["O", 0.1854, 0.0494, 0.6383], ["Y", 0.209, 0.1849, 0.6797], ["O", 0.2287, 0.5936, 0.7684], ["O", 0.0716, 0.5833, 0.897], ["O", 0.9734, 0.7373, 0.9481], ["O", 0.024, 0.754, 0.7903], ["O", 0.7189, 0.8234, 0.8098], ["O", 0.2824, 0.9422, 0.8697], ["Y", 0.4254, 0.633, 0.7582], ["Y", 0.3304, 0.0693, 0.5995], ["O", 0.8166, 0.4404, 0.5734], ["Y", 0.4983, 0.4556, 0.832], ["Y", 0.1438, 0.4563, 0.9314], ["O", 0.8999, 0.3494, 0.6701], ["Y", 0.1149, 0.6101, 0.6317], ["Y", 0.2254, 0.8958, 0.6696], ["Y", 0.1819, 0.5502, 0.8332], ["O", 0.0023, 0.9996, 0.798], ["O", 0.8629, 0.7064, 0.5682], ["O", 0.1157, 0.6323, 0.4748], ["Y", 0.6718, 0.6788, 0.8424], ["O", 0.7718, 0.3803, 0.7434], ["O", 0.1829, 0.7244, 0.8529], ["O", 0.8783, 0.4248, 0.8814], ["O", 0.2018, 0.015, 0.5593], ["Y", 0.8561, 0.7697, 0.7747], ["O", 0.0867, 0.9005, 0.7131], ["Y", 0.8841, 0.4269, 0.8161], ["Y", 0.8759, 0.0907, 0.8254], ["O", 0.773, 0.4871, 0.9465], ["Y", 0.5021, 0.6639, 0.9218], ["Y", 0.1931, 0.5481, 0.5332], ["O", 0.8066, 0.8965, 0.7266], ["O", 0.6997, 0.9161, 0.5035], ["O", 0.5171, 0.0265, 0.8837], ["Y", 0.5136, 0.2913, 0.6152], ["Y", 0.7199, 0.3099, 0.6809], ["O", 0.9518, 0.545, 0.633], ["Y", 0.6554, 0.0879, 0.9224], ["O", 0.3086, 0.7837, 0.7129], ["O", 0.0654, 0.414, 0.8223], ["O", 0.3927, 0.3674, 0.4611], ["Y", 0.6741, 0.034, 0.7188], ["O", 0.8996, 0.8656, 0.4741], ["Y", 0.7037, 0.7639, 0.6925], ["Y", 0.9391, 0.2709, 0.7299], ["O", 0.5482, 0.3602, 0.6738], ["O", 0.4056, 0.4932, 0.7171], ["O", 0.3039, 0.4417, 0.9596], ["Y", 0.6756, 0.2584, 0.7825], ["Y", 0.4038, 0.9136, 0.7475], ["O", 0.3632, 0.5787, 0.8323], ["Y", 0.36, 0.7606, 0.8425], ["Y", 0.9446, 0.8199, 0.6109], ["Y", 0.7036, 0.7867, 0.5529], ["O", 0.8052, 0.7215, 0.8884], ["O", 0.5479, 0.903, 0.7076], ["O", 0.0331, 0.3264, 0.9535], ["O", 0.2598, 0.9536, 0.9515], ["Y", 0.1467, 0.2669, 0.8444], ["O", 0.2252, 0.1474, 0.8069], ["O", 0.5956, 0.5564, 0.8833], ["O", 0.7734, 0.001, 0.8725], ["O", 0.5095, 0.8163, 0.9593], ["O", 0.6035, 0.6238, 0.9787], ["O", 0.2199, 0.4879, 0.6559], ["O", 0.2858, 0.0368, 0.7133], ["Y", 0.529, 0.5419, 0.6683], ["O", 0.1463, 0.609, 0.9766], ["O", 0.335, 0.7341, 0.913], ["O", 0.5031, 0.3498, 0.8835], ["O", 0.8294, 0.7446, 0.6469], ["O", 0.5089, 0.3382, 0.7839], ["O", 0.1207, 0.471, 0.5831], ["O", 0.3286, 0.4134, 0.5455], ["O", 0.4413, 0.785, 0.7884], ["Y", 0.9557, 0.7046, 0.5135], ["O", 0.6981, 0.3837, 0.8307], ["Y", 0.1013, 0.8699, 0.8289], ["O", 0.639, 0.1019, 0.9881], ["Y", 0.4776, 0.5339, 0.5575], ["O", 0.6486, 0.6104, 0.5636], ["Y", 0.7806, 0.0676, 0.6129], ["O", 0.5522, 0.5159, 0.4955], ["O", 0.5773, 0.159, 0.4761], ["Y", 0.8924, 0.5918, 0.9142], ["O", 0.7437, 0.3344, 0.4966], ["O", 0.6851, 0.2296, 0.6216], ["Y", 0.9688, 0.371, 0.6099], ["O", 0.7827, 0.9709, 0.9536], ["O", 0.7143, 0.0814, 0.7941], ["O", 0.3589, 0.904, 0.6198], ["O", 0.2729, 0.1997, 0.4932], ["O", 0.9086, 0.2013, 0.5851], ["O", 0.4418, 0.4644, 0.6152], ["O", 0.2291, 0.3997, 0.8796], ["Y", 0.2357, 0.8038, 0.566], ["Y", 0.778, 0.5873, 0.613], ["O", 0.8067, 0.5953, 0.805], ["O", 0.6833, 0.9765, 0.6536], ["O", 0.7176, 0.5063, 0.6674], ["Y", 0.6948, 0.543, 0.7548], ["Y", 0.9216, 0.5289, 0.6963], ["Y", 0.9134, 0.2743, 0.9112], ["Y", 0.9404, 0.9982, 0.6998], ["Y", 0.2251, 0.0242, 0.4973], ["Y", 0.41, 0.9079, 0.9195], ["O", 0.3491, 0.2262, 0.6342], ["O", 0.5257, 0.7833, 0.8731], ["O", 0.475, 0.0167, 0.797], ["O", 0.1182, 0.2593, 0.6218], ["Y", 0.3708, 0.3056, 0.9184], ["O", 0.7584, 0.7, 0.497], ["Y", 0.3638, 0.078, 0.8402], ["O", 0.0482, 0.9015, 0.8935], ["Y", 0.7394, 0.2841, 0.5594], ["Y", 0.6791, 0.3964, 0.8946], ["O", 0.2283, 0.8924, 0.7856]]}, "definitions": "The barrier for holes is the channel's valence edge less the insulator's, and that for electrons is the insulator's conduction edge less the channel's. By our own rule, the glass's valence edge passes over one filled level for every 20 anions, which in oxides usually puts it 0.2 to 0.7 eV under the highest, and with nitrogen can put it further. Its conduction edge passes over up to as many empty levels that are spread over fewer than ten atoms.", "run_times": ["r²SCAN and HSE06 on the channel's crystal in our DFT code (8 atoms): 64 s on 16 vCPUs (AMD EPYC).", "melt, quench and vibrations of the glass with PET-MAD, 6 runs (100 atoms): 794 to 1,457 s each on 4 vCPUs (AMD EPYC, Intel Xeon).", "r²SCAN relaxation of the glass in our DFT code, 6 runs (100 atoms): 71 to 793 s each on 16 vCPUs (AMD EPYC, Intel Xeon).", "levels of the glass in our DFT code, once with HSE06 and twice with dielectric-dependent PBE0, 6 runs (100 atoms): 268 to 374 s each on 16 vCPUs (AMD EPYC, Intel Xeon).", "melt and quench of the insulator on the channel with PET-MAD, 10 runs (250 atoms): 678 to 2,025 s each on 16 vCPUs (AMD EPYC, Intel Xeon).", "r²SCAN relaxation of the stack in our DFT code, 10 runs (250 atoms): 273 to 934 s each on 16 vCPUs (AMD EPYC, Intel Xeon)."]}